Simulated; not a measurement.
{"what": "the O 1s and Al 2p XPS lines at a defect", "defect": "interstitial H", "place": "1.1 Å into the amorphous Al₂O₃ from interface 1, amorphous InGaZn₄O₇ under amorphous Al₂O₃", "stack": "amorphous Al₂O₃ on amorphous InGaZn₄O₇", "series": ["XPS lines: interstitial H in a stack of amorphous Al₂O₃ on amorphous InGaZn₄O₇, by its depth at interface 1, amorphous InGaZn₄O₇ under amorphous Al₂O₃"], "model": "The clean cell has 273 atoms and is 11.0 × 11.0 Å in the plane. It repeats 14 Å of amorphous InGaZn₄O₇ and 11 Å of amorphous Al₂O₃, with no vacuum. The periodic stack has 14 Å of amorphous InGaZn₄O₇ and 11 Å of amorphous Al₂O₃, with two abrupt interfaces and no hydrogen. Both glasses were melted and quenched together, with walls to keep their cations from mixing, on the learned potential NEP89, and then annealed on the learned potential PET-MAD, while a restraint kept the layers from polarising along the normal. This one was chosen from 10 that r²SCAN relaxed, by their energies, gaps, built-in fields and odd coordinations. r²SCAN aged it by keeping whichever of 490 local disturbances lowered it, and relaxed its atoms and its period at a fixed area. The disorder of so small a cell leaves a built-in field of about 0.6 V/nm in the amorphous Al₂O₃, in r²SCAN. It is one model of many possible local structures.", "method": "XPS binding energies by ΔSCF in VASP 6.6.1, with plane waves to 420 eV and PAW potentials, in the screened hybrid HSE06, the meta-GGA r²SCAN and the GGA PBEsol, each self-consistent. A binding energy is the total energy with one core electron taken from one atom, less the ground state's, with the atoms held. The valence electrons relax about the hole. The hole is spherical and has no spin, and the other core electrons are frozen, so there are no multiplets, spin–orbit splittings, satellites or widths. The structures were relaxed beforehand in our DFT code's HSE06. The runs have the one k-point (¼, ¼, ¼). The electron leaves the cell, and the hole's periodic images are removed by this study's own solution of Komsa and Pasquarello's model, with the layers' calculated optical permittivities. That leaves a lone hole at its nearest interface, with the thick layer on each side going on for ever, and with any layer of under 8.5 Å between them as it is. No layer has free carriers. The defect has the lowest form that a search found near its site, from starts that were built by rule or proposed by learned potentials. It's named as it was built, and its bonds show what it became. Only a few of the added and near atoms have a hole. Most near ones were picked for a bond to an added atom or for the largest change of their potential in our DFT code, so they aren't typical. Each charge has the spin that a search for lower electronic states found in our DFT code, and keeps it with the hole. Of the charges that stayed at the defect, those given are up to three that HSE06 has lowest as the Fermi level crosses the upper half of the gap of amorphous InGaZn₄O₇, with the one at its top, and the neutral one of a bare O vacancy. None under −4 was tried, and those over +4 only for some impurities and added protons. The defect's own images are removed by that model too, with static permittivities, and its cell is lined up with the clean stack at the far atoms. The PAW files are Al_GW, Ga_d, H, In_d, O and Zn. VASP's warning from BRMIX comes once, as a charged cell's run starts from neutral atoms' densities, and is harmless there. Where mixing didn't settle, a run went on by direct minimisation, and any error from FEXCP is that first try's.", "known_errors": "Against measurements, this study's HSE06 values (r²SCAN's at metals) were off on average by 0.32 eV (28.4%) in 55 shifts of atoms at interfaces or defects (with the right sign in 50 of the 51 of 0.3 eV or more), 0.33 eV (12.1%) in 16 shifts between layers (with the right sign in 16 of the 16 of 0.3 eV or more) and 0.42 eV (42% of a typical shift of 1 eV) in 38 lines counted from another element's or from a metal's Fermi level. Our marks are 25% with nine right signs in ten for each of the first two groups, and 0.5 eV for the third. By those, the first misses. Without GeO₂'s values, whose miss led us to change Ge's PAW file, the first group was 0.29 eV (26.6%) off, and the first misses. 49 more measured values have no calculated one. A measured peak's assignment to a bonding is itself often inferred, and some were measured on another shell, as Ga's and Ge's 3d. Of the shifts in the first two groups, O's 12 were 0.50 eV (32.1%) off. As a test of the frozen core, HSE06's shifts between gas molecules were set against all-electron ΔSCF in PySCF: O 1s was, on average over 15 shifts, 0.02 eV (1%) off; Al 2p was, on average over 2 shifts, 0.15 eV (12%) off. In r²SCAN, a cell of twice the area moved six shifts in three clean stacks by up to 0.04 eV (4% of a shift of 1 eV), and a 4 × 4 mesh of k-points by up to 0.01. A shift between two layers includes this model's interface dipole. Its error can only be judged from the band offsets, which have the functional's own error too. Over this study's defects the size checks average 0.02, 0.03 and 0.07 eV at charges 0, ±1 and ±2 (about 9, 3 and 6% of the initial-state changes), though far-reaching forms have none. At ±3 and ±4, where few have one, the correction for the defect's images averages 0.4 eV (25%). No higher charge has one, so those are the least sure. ", "conventions": "A shift is positive where the binding energy is higher, and counts from a layer's mean line in the clean stack: O 1s from that of the amorphous InGaZn₄O₇ and O 1s and Al 2p from that of the amorphous Al₂O₃. A mean line is that of the layer's regular inner atoms, with their mean initial state and the mean screening of up to three of them. A shift's initial-state part is that of the core's Kohn–Sham level in the ground state, and its final-state part is the rest, which comes from how the hole is screened. Where both layers have an element, each atom's shift counts from the layer in which it lies. No shift between the two layers is given, since this model's interface dipole is probably far from a real stack's. Each binding energy is calculated as a difference from the same line in a gas, and put on an absolute scale by the measured O 1s at 539.9 eV in H₂O (as given in Huang, J. Chem. Theory Comput., 20, 7990, 2024) and Al 2p at 79.33 eV in Al(C₅H₇O₂)₃ (as given in Schaaf, Lawrence Berkeley Laboratory preprint LBL-4176, 1975, on an old scale that is probably about 0.2 eV low). A shift uses no measured value. The valence edge of amorphous InGaZn₄O₇ is its bulk's, at the layer's middle in the clean stack, in each functional's own bands, and a crystal's includes spin–orbit coupling. Its distance from this cell's last filled level is our DFT code's, with r²SCAN's for PBEsol. A measurement from the Fermi level is higher by that level's height over the edge. An IAO charge is an atom's charge in our DFT code's intrinsic atomic orbitals, in HSE06, without the hole. Atoms keep their numbers in the clean stack. A depth counts from the plane that divides two layers, which an interface's own atoms can lie on either side of. Interface 1 is amorphous InGaZn₄O₇ under amorphous Al₂O₃. Interface 2 is amorphous InGaZn₄O₇ over amorphous Al₂O₃. Added atoms follow the last. A change is an atom's binding energy with the defect, less its own in the clean stack. Places in Å count from the defect's centre, with z across the layers. A size check is what a cell of twice the area, relaxed again, would add to a line's initial-state part, going by the potential at that atom in our DFT code's HSE06. The values don't include it.", "mean_lines_of_the_clean_stack": [{"line": "O 1s", "layer": "amorphous InGaZn₄O₇", "inner_atoms": 42, "of_which_a_hole_counts_in_the_mean": 3, "shift_eV": "the zero", "O 1s binding energy from the valence edge of amorphous InGaZn₄O₇, eV": {"HSE06": 527.95, "r²SCAN": 528.76, "PBEsol": 529.07}, "standard_deviation_of_their_initial_state_shifts_in_PBEsol_eV": 0.35, "slope_of_the_layer's_initial_state_shifts_along_z_in_PBEsol_eV_per_nm": -0.35, "part of the line that is screening by the other layers, in the continuum model, eV": 0.03}, {"line": "Al 2p", "layer": "amorphous Al₂O₃", "inner_atoms": 26, "of_which_a_hole_counts_in_the_mean": 3, "shift_eV": "the zero", "Al 2p binding energy on a scale that puts the mean O 1s line of the amorphous Al₂O₃ at 531 eV, eV": {"HSE06": 74.61, "r²SCAN": 74.56, "PBEsol": 74.47}, "standard_deviation_of_their_initial_state_shifts_in_PBEsol_eV": 0.28, "slope_of_the_layer's_initial_state_shifts_along_z_in_PBEsol_eV_per_nm": 0.39, "part of the line that is screening by the other layers, in the continuum model, eV": -0.05}, {"line": "O 1s", "layer": "amorphous Al₂O₃", "inner_atoms": 34, "of_which_a_hole_counts_in_the_mean": 3, "shift_eV": "the zero", "standard_deviation_of_their_initial_state_shifts_in_PBEsol_eV": 0.35, "slope_of_the_layer's_initial_state_shifts_along_z_in_PBEsol_eV_per_nm": 0.39, "part of the line that is screening by the other layers, in the continuum model, eV": -0.05}], "the_same_atoms_in_the_clean_stack": [{"atom": "O228", "place": "1.9 Å into the amorphous Al₂O₃ from interface 1", "bonds_angstrom": {"Al168": 1.799, "Al149": 1.813, "Al144": 1.868}, "bond_angles_degrees": [84, 107, 127], "iao_charge": -0.92, "O 1s shift, eV": {"HSE06": -1.09, "r²SCAN": -1.11, "PBEsol": -1.04}, "parts_of_PBEsol's_shift_eV": {"initial_state": -1.02, "final_state": -0.02}}, {"atom": "Al168", "place": "2.0 Å into the amorphous Al₂O₃ from interface 1", "bonds_angstrom": {"O228": 1.799, "O70": 1.85, "O252": 1.865, "O215": 1.88, "O222": 2.016}, "iao_charge": 1.29, "Al 2p shift, eV": {"HSE06": 0.01, "r²SCAN": -0.03, "PBEsol": -0.02}, "parts_of_PBEsol's_shift_eV": {"initial_state": 0.08, "final_state": -0.1}}], "with_the_defect": [{"charge": "+1", "net_spin_moment_mu_B": 0, "Fermi levels at which our DFT code's HSE06 has it lowest of the charges that stayed at the defect, in eV over the valence edge of amorphous InGaZn₄O₇ where that layer comes nearest, in a gap of 2.47 eV": [0.0, 2.47], "place": "1.1 Å into the amorphous Al₂O₃ from interface 1", "new_bonds_angstrom": {"O228–H274": 0.97}, "atoms_with_a_hole": [{"atom": "O228", "which": "bonded to the added H", "place": "1.8 Å into the amorphous Al₂O₃ from interface 1", "bonds_angstrom": {"H274": 0.972, "Al149": 1.914, "Al168": 1.966, "Al144": 1.976}, "iao_charge": -0.73, "O 1s shift, eV": {"HSE06": 2.13, "r²SCAN": 2.09, "PBEsol": 1.97}, "parts_of_PBEsol's_shift_eV": {"initial_state": 1.61, "final_state": 0.36}, "change_eV": {"HSE06": 3.23, "r²SCAN": 3.2, "PBEsol": 3.0}, "parts_of_PBEsol's_change_eV": {"initial_state": 2.63, "final_state": 0.37}, "size_check_eV": -0.01}, {"atom": "Al168", "which": "2.6 Å from the defect's centre", "place": "1.9 Å into the amorphous Al₂O₃ from interface 1", "bonds_angstrom": {"O70": 1.82, "O252": 1.829, "O215": 1.854, "O222": 1.941, "O228": 1.966}, "iao_charge": 1.31, "Al 2p shift, eV": {"HSE06": 0.88, "r²SCAN": 0.83, "PBEsol": 0.78}, "parts_of_PBEsol's_shift_eV": {"initial_state": 0.87, "final_state": -0.09}, "change_eV": {"HSE06": 0.88, "r²SCAN": 0.85, "PBEsol": 0.8}, "parts_of_PBEsol's_change_eV": {"initial_state": 0.79, "final_state": 0.01}, "size_check_eV": 0.02}], "near_atoms_angstrom": {"H274": [0.0, 0.0, 0.0], "O228": [0.12, -0.62, 0.74], "O245": [-1.06, 1.06, -1.2], "Al149": [-0.77, 0.14, 2.26], "O101": [-2.35, -0.37, 0.83], "Al144": [-1.3, -1.98, 0.95], "Al146": [-2.21, -0.32, -1.22], "Al168": [1.79, -1.66, 0.84], "O255": [-1.46, -1.94, -0.93], "O257": [-1.02, 2.0, 1.42], "O70": [2.5, 0.01, 0.97], "Zn61": [0.59, 1.52, -2.27], "Al163": [-1.31, 2.53, -0.23], "O239": [2.17, 1.97, -1.1], "O215": [1.99, -2.33, -0.88], "O222": [0.42, -3.03, 1.0], "O232": [0.8, 0.16, 3.19]}, "PBEsol's initial-state changes of the near atoms' lines, with no hole, eV": {"O228 1s": 2.63, "O245 1s": 0.74, "Al149 2p": 0.62, "O101 1s": 0.38, "Al144 2p": 0.67, "Al146 2p": 0.45, "Al168 2p": 0.79, "O255 1s": 0.42, "O257 1s": 0.47, "O70 1s": 0.26, "Zn61 2p": 0.37, "Al163 2p": 0.5, "O239 1s": 0.26, "O215 1s": 0.32, "O222 1s": 0.47, "O232 1s": 0.39}}], "agreement_of_the_functionals_on_the_changes": {"margin": 0.1, "all methods": {"on_each_atom's_sign": {"agree": 2, "disagree": 0}, "on_each_pair's_order": {"agree": 1, "disagree": 0}}, "r²SCAN against HSE06": {"on_each_atom's_sign": {"agree": 2, "disagree": 0}, "on_each_pair's_order": {"agree": 1, "disagree": 0}, "mean_difference": -0.03, "mean_absolute_difference_as_percent_of_the_mean_size": 1.5, "mean_absolute_difference_in_changes_between_atoms_as_percent_of_their_mean_size": 0.0}, "PBEsol against HSE06": {"on_each_atom's_sign": {"agree": 2, "disagree": 0}, "on_each_pair's_order": {"agree": 1, "disagree": 0}, "mean_difference": -0.155, "mean_absolute_difference_as_percent_of_the_mean_size": 7.5, "mean_absolute_difference_in_changes_between_atoms_as_percent_of_their_mean_size": 6.4}}, "median minutes for one hole on 32 CPUs, with each functional starting from the last one's orbitals": {"PBEsol": 6.0, "r²SCAN": 5.4, "HSE06": 51.5}, "run_times": ["single points of the ground state in VASP, in PBEsol, then r²SCAN, then HSE06, 2 runs (273 to 274 atoms): 5,150 to 7,180 s each on 32 vCPUs (AMD EPYC).", "single points with a core hole in VASP, in PBEsol, then r²SCAN, then HSE06, 13 runs (273 to 274 atoms): 2,509 to 10,407 s each on 32 vCPUs (AMD EPYC, Intel Xeon)."]}